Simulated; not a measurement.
{"formula": "La3Co2Ga2N3", "space_group": "I4/mmm", "property": "electric field gradients and quadrupole couplings", "method": {"name": "r²SCAN", "program": "dft", "known_error": "In our tests on 74 crystals, none a known magnet or with a U, 83 quadrupole couplings lay typically 10% from the measured ones, but small ones can be far off, and in four salts with nearly degenerate d orbitals Fe's Mössbauer splittings were mostly 1.6 to 3 times too large."}, "notes": ["The gradients are for atoms at rest. Vzz is the tensor's principal value of largest size. A coupling is the size of eQVzz/h, for the isotope's tabulated quadrupole moment Q (Stone, IAEA, INDC(NDS)-0833, 2021). A site's number counts its element's sites in the structure's order.", "The remaining notes are on the crystal's structure and ground state.", "r²SCAN puts the magnetic metals Cr, Fe and Co too low in energy beside many of their compounds, so this crystal's energy above the hull may be too high."], "caution": "Some of these results are doubtful; see the notes after them.", "structure": {"cell": {"a": 3.86, "c": 22.499}, "sites": [["La", "2a", 0, 0, 0], ["La", "4e", 0, 0, 0.3849], ["Co", "4e", 0, 0, 0.1874], ["Ga", "4d", 0, 0.5, 0.25], ["N", "2b", 0, 0, 0.5], ["N", "4e", 0, 0, 0.1093]], "relaxed_in": "r²SCAN", "starting_structure": "a calculated one from the Alexandria database"}, "values": {"sites": {"La1": {"Vzz_1e21_V_per_m2": -10.9, "asymmetry": 0.01, "isotope": "139La", "quadrupole_coupling_size_MHz": 54.3, "highest_NQR_line_MHz": 11.6}, "La2": {"Vzz_1e21_V_per_m2": 5.89, "asymmetry": 0.04, "isotope": "139La", "quadrupole_coupling_size_MHz": 29.3, "highest_NQR_line_MHz": 6.29}, "Co": {"Vzz_1e21_V_per_m2": 2.02, "asymmetry": 0.34, "isotope": "59Co", "quadrupole_coupling_size_MHz": 20.5, "highest_NQR_line_MHz": 4.35}, "Ga": {"Vzz_1e21_V_per_m2": 0.77, "asymmetry": 0.08, "Vzz_axis": "along c", "isotope": "69Ga", "quadrupole_coupling_size_MHz": 3.18, "highest_NQR_line_MHz": 1.59}, "N1": {"Vzz_1e21_V_per_m2": -0.94, "asymmetry": 0.01, "isotope": "14N", "quadrupole_coupling_size_MHz": 0.463, "highest_NQR_line_MHz": 0.349}, "N2": {"Vzz_1e21_V_per_m2": -1.13, "asymmetry": 0.06, "isotope": "14N", "quadrupole_coupling_size_MHz": 0.557, "highest_NQR_line_MHz": 0.426}}}, "ground_state": {"method": "r²SCAN", "program": "dft", "energy_above_hull_meV_per_atom": 72, "magnetic_order": "antiferromagnetic"}, "notes_on_the_results": {"notes": ["At Ga, a coarser mesh of k-points changes the gradient by 7%.", "By Löwdin's projections, Ga's p orbital along the axis of Vzz holds 0.80 electrons, and the two across it 0.76 each on average. These counts move charge from anions to cations, so they compare only between sites with like neighbours, and to about 0.03 electron. In our tests an imbalance of under 0.2 electron followed the gradient poorly.", "At La1, La2, Co, N1 and N2, a coarser mesh of k-points may change the gradient by up to a quarter, or by 0.04 × 10²¹ V/m² where it is small.", "The gradients are those of the magnetic state, whose order, uneven filling of the orbitals or slight distortion can give a site a gradient or an asymmetry that the structure's symmetry forbids. Where it makes a site's atoms differ, the largest is given. Vzz runs from +0.69 to +0.77 at Ga. An NQR line leaves out the hyperfine field of that order, which would split it.", "The remaining notes are on the crystal's structure and ground state.", "Only some starts reach its moments, and DFT often gives such a metal moments that the real one lacks, so this one's may not be real."]}, "run_times": {"this_property": ["r²SCAN single point with electric field gradients, 2 runs (40 atoms, spin-polarised): 73 s (80 k-points) and 1.8 min (160 k-points) on 16 vCPUs (AMD EPYC).", "r²SCAN single point (40 atoms, 288 k-points, spin-polarised): 3.9 min on 16 vCPUs (AMD EPYC).", "Together these used 1.8 vCPU-hours."]}}